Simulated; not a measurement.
{"formula": "ScAl3", "space_group": "Pm-3m", "property": "the elastic constants, and the bulk, shear and Young's moduli", "method": {"name": "small strains, starting from the crystal as relaxed in r²SCAN", "program": "our DFT code", "run_in": "r²SCAN", "as_run": ["Our DFT code strained the relaxed crystal, in r²SCAN."], "in_general": "The cell is strained slightly along each independent direction, its atoms are relaxed, and the elastic constants are read from the stresses, in the ground state's own method and magnetic order. The moduli are Hill's means for a dense polycrystal at 0 K. They say how a perfect crystal gives at first, and nothing of when it yields or breaks. Our DFT code, VASP or ABINIT gives the forces and stresses, and our own scripts fit the constants to them. Outside our DFT code they also relax the atoms, and they correct VASP's stress for its cutoff."}, "notes": ["Our DFT code strained the relaxed crystal, in r²SCAN."], "values": {"bulk_modulus_in_GPa": 94, "shear_modulus_in_GPa": 80, "Young's_modulus_in_GPa": 186}, "structure": {"cell": {"a": 4.086}, "sites": [["Sc", "1a", 0, 0, 0], ["Al", "3c", 0, 0.5, 0.5]], "relaxed_in": "r²SCAN", "starting_structure": "a calculated one from the Materials Project"}, "notes_on_the_results": {"notes": ["Elastic constants in GPa (atoms relaxed under strains of about 2%): C₁₁ = 198, C₁₂ = 42.4, C₄₄ = 81.1.", "A polycrystal, by Hill's mean: bulk modulus 94.1 GPa, shear modulus 79.7 GPa, Young's modulus 186 GPa, Poisson's ratio 0.17."]}, "run_times": {"this_calculation": ["Our DFT code, r²SCAN relaxation in a fixed cell for the elastic constants, 2 runs (4 atoms, 18×18×18 k-mesh, 1 step): 7 to 11 s each on 16 vCPUs."]}}